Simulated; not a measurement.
{"formula": "PaFeSi2", "space_group": "Pnma", "property": "magnetic ground state among collinear orders", "method": {"name": "r²SCAN", "program": "dft", "known_error": "On metals of V to Ni other than oxides and halides in our tests, it told rightly whether a magnet has a net moment or is an antiferromagnet in 82 of 96, made strong magnets' net moments 14% too large on average, and gave moments to 13 of 22 that have no magnetic order. Its competing phases and elements may have used any of our builds. Put on one zero, their energies agreed within 0.13 meV per atom in nine of ten, but about one magnetic run in fifty ended in another state."}, "notes": ["The moments are spins alone, and a site's is that within a sphere whose radius is about 0.4 of its atom's shortest bond.", "The values with spin–orbit coupling rest on a further run, with no atom moved and the spins started along c. All the others leave it out.", "Few compounds of Pa have been made, so a missing competing phase is likelier than usual.", "Plain r²SCAN's moments in the antiferromagnetic metals that we tested were about right where the measured ones are large, but 1 to 2 μB too high where those are about 2 μB or less. Plain r²SCAN also gives moments, small or large, to many metals that have no magnetic order.", "DFT can miss strong correlation in the 5f bands of protactinium, so the real states at the Fermi level may be quite different."], "caution": "Some of these results are doubtful; see the notes after them.", "structure": {"cell": {"a": 6.469, "b": 4.002, "c": 9.942}, "sites": [["Pa", "4c", 0.1757, 0.25, 0.1214], ["Fe", "4c", 0.4987, 0.25, 0.8885], ["Si", "4c", 0.1507, 0.25, 0.8188], ["Si", "4c", 0.1875, 0.25, 0.4161]], "relaxed_in": "r²SCAN", "starting_structure": "a calculated one from the Alexandria database"}, "values": {"magnetic_order": "antiferromagnetic", "kind_of_order_is_decided_in_this_method": true, "net_moment_μB_per_formula_unit": 0.0, "site_moments_μB": {"Pa": [0.18, -0.18, 0.15, -0.15], "Fe": [1.02, -1.02, 0.94, -0.94]}, "with_spin_orbit": {"sizes_of_spin_moments_μB": {"Pa": 0.15, "Fe": 0.97}}, "without_it_on_the_same_k_points": {"sizes_of_spin_moments_μB": {"Pa": 0.17, "Fe": 0.99}}, "list_of_orders": [{"order": "the ground state's order (spins opposed in none of the Fe–Fe pairs at 2.96 Å and half at 4.26 Å)", "energy_meV_per_magnetic_atom": -3.4}, {"order": "parallel spins", "energy_meV_per_magnetic_atom": 0}, {"order": "spins opposed in none of the Fe–Fe pairs at 2.96 Å and all at 4.26 Å", "energy_meV_per_magnetic_atom": 0.4}, {"order": "spins opposed in half of the Fe–Fe pairs at 2.96 Å and all at 4.26 Å", "energy_meV_per_magnetic_atom": 2.3}, {"order": "spins opposed in all of the Fe–Fe pairs at 2.96 Å and none at 4.26 Å (0.3 μB on Fe)", "energy_meV_per_magnetic_atom": 22}]}, "ground_state": {"method": "r²SCAN", "program": "dft", "energy_above_hull_meV_per_atom": 0}, "notes_on_the_results": {"notes": ["By their coarse meshes of k-points, the list's energies can be several meV off.", "Spins are parallel out to 4.00 Å, and opposed in half of the Fe–Fe pairs at 4.25 Å and in half at 5.84 Å. The spins form (101) layers 1.2 to 4.2 Å apart, two up and two down.", "This is the lowest state found from 17 collinear starts. The list's distances and energies, per Fe, are from rougher runs with fewer k-points, on the structure relaxed from parallel spins. With the two compared states relaxed and with the full k-points, this state lies 4.2 meV per Fe below parallel spins. The list leaves out further states, from +2.7 up."]}}